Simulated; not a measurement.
{"formula": "KW3Cl9", "space_group": "P-31m", "property": "electric field gradients and quadrupole couplings", "method": {"name": "r²SCAN+U (U = 3 eV on W)", "program": "dft", "known_error": "In our tests on 74 crystals, none a known magnet or with a U, 83 quadrupole couplings lay typically 10% from the measured ones, but small ones can be far off, and in four salts with nearly degenerate d orbitals Fe's Mössbauer splittings were mostly 1.6 to 3 times too large."}, "notes": ["The gradients are for atoms at rest. Vzz is the tensor's principal value of largest size. A coupling is the size of eQVzz/h, for the isotope's tabulated quadrupole moment Q (Stone, IAEA, INDC(NDS)-0833, 2021). A site's number counts its element's sites in the structure's order.", "Spin–orbit coupling is left out, which can move the gradients at and beside W. In our tests it moved some heavy elements' by next to nothing, and Bi's in Bi₂Se₃ by over half.", "We haven't compared a gradient at W with measurement, so the known error doesn't cover it.", "The remaining notes are on the crystal's structure and ground state.", "The gap in r²SCAN+U may be too narrow, but a U on Mo or W can also open a gap in a crystal that is really a metal.", "The magnetic orders were compared without spin–orbit coupling, which is strong on W, and can change which is lowest.", "r²SCAN+U can choose the wrong magnetic order, or give one to a crystal that really has none."], "caution": "The crystal's structure or ground state is in some doubt; see the notes after the results.", "structure": {"cell": {"a": 9.466, "c": 8.687}, "sites": [["K", "2c", "1/3", "2/3", 0], ["W", "6k", 0.1908, 0, 0.3531], ["Cl", "6j", 0.2091, 0.7909, 0.5], ["Cl", "6k", 0.2091, 0, 0.8229], ["Cl", "6k", 0.4004, 0, 0.191]], "relaxed_in": "r²SCAN+U (U = 3 eV on W)", "starting_structure": "a measured one from the Crystallography Open Database"}, "values": {"sites": {"K": {"Vzz_1e21_V_per_m2": 0.44, "asymmetry": 0.56, "isotope": "39K", "quadrupole_coupling_size_MHz": 0.648, "highest_NQR_line_MHz": 0.34}, "W": {"Vzz_1e21_V_per_m2": -12.2, "asymmetry": 0.46}, "Cl1": {"Vzz_1e21_V_per_m2": -14.7, "asymmetry": 0.23, "Vzz_axis": "at 90° to its shortest bond (to W)", "isotope": "35Cl", "quadrupole_coupling_size_MHz": 29.1, "highest_NQR_line_MHz": 14.7}, "Cl2": {"Vzz_1e21_V_per_m2": -14.8, "asymmetry": 0.25, "Vzz_axis": "at 90° to its shortest bond (to W)", "isotope": "35Cl", "quadrupole_coupling_size_MHz": 29.2, "highest_NQR_line_MHz": 14.7}, "Cl3": {"Vzz_1e21_V_per_m2": 15.6, "asymmetry": 0.27, "Vzz_axis": "towards a neighbouring W", "isotope": "35Cl", "quadrupole_coupling_size_MHz": 30.8, "highest_NQR_line_MHz": 15.6}}}, "ground_state": {"method": "r²SCAN+U", "program": "dft", "energy_above_hull_meV_per_atom": 140, "magnetic_order": "antiferromagnetic"}, "notes_on_the_results": {"notes": ["By Löwdin's projections, Cl1's p orbital along the axis of Vzz holds 1.93 electrons, and the two across it 1.70 each on average; Cl2's p orbital along the axis of Vzz holds 1.93 electrons, and the two across it 1.70 each on average; Cl3's p orbital along the axis of Vzz holds 1.67 electrons, and the two across it 1.93 each on average. These counts move charge from anions to cations, so they compare only between sites with like neighbours, and to about 0.03 electron. In our tests such counts followed large changes of a gradient, but not always those of about 10%.", "The gradients are those of the magnetic state, whose order, uneven filling of the orbitals or slight distortion can give a site a gradient or an asymmetry that the structure's symmetry forbids. Where it makes a site's atoms differ, the largest is given. Vzz runs from −14.7 to −14.2 at Cl1, from −14.8 to −14.3 at Cl2, from +0.39 to +0.44 at K and from −12.2 to +5.5 at W. An NQR line leaves out the hyperfine field of that order, which would split it.", "The remaining notes are on the crystal's structure and ground state.", "Its volume ends 6% larger than in the measured structure from which it began, which is beyond the usual error.", "An estimate puts this formula's other structure higher. It rests on a stored DFT result in the DFT code's r²SCAN+U.", "The lowest calculated mixture of competing phases rests on the fitted energy of W, with which that metal's compounds are usually off by 0.1 eV for each of its atoms, and seldom by over 0.3. Alloys and other metal-rich compounds of W are left out in r²SCAN+U, and one of them might lower the mixture.", "In its magnetic order, a distortion shifts atoms by up to 0.09 Å, which is averaged out in the structure that is given.", "The electrons with a U may settle in several states, and this is the lowest that a search found in this cell.", "A U works against bonds between atoms of Mo or W, and favours moments in their place: in our tests with r²SCAN, it removed the pairs of MoO₂'s measured structure, and took the real La₂Mo₂O₇ from 9 to 67 meV per atom above the hull. Here such atoms have moments and lie near enough to bond, so those moments, the structure and any gap may be false, and the crystal may seem more stable than it is."]}, "run_times": {"this_property": ["r²SCAN+U single point with electric field gradients (26 atoms, 64 k-points, spin-polarised): 2.2 min on 16 vCPUs (AMD EPYC).", "r²SCAN+U single point (26 atoms, 64 k-points, spin-polarised): 3.2 min on 16 vCPUs (AMD EPYC).", "Together these used 87 vCPU-minutes."]}}